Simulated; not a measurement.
{"formula": "LiCdCl3", "space_group": "P2_1/m", "property": "relaxed structure and formation energy", "method": {"name": "r²SCAN+rVV10", "program": "dft"}, "notes": ["A learned potential took the relaxation's first steps, and DFT finished it. No distortion of lower symmetry was looked for, except any that an order of spins or orbitals brings, so the crystal may be unstable against one.", "The hull is built from a list of measured and predicted phases of these elements, in the same method. Most of those were relaxed by a learned potential and then loosely by DFT, which in a few left the potential's cell as it was.", "A label such as Cl1 counts that element's sites, in the structure's order.", "The formation energy is relative to bcc Li, hcp Cd and Cl₂ molecules.", "The gap of a halide in r²SCAN+rVV10 is typically 25 to 35% too narrow, by our tests."], "caution": "Some of these results are doubtful; see the notes after them.", "values": {"formation_energy_eV_per_atom": -1.689, "energy_above_hull_meV_per_atom": 19, "cohesive_energy_eV_per_atom": 3.07, "band_gap_eV": 4.41, "gap_is_direct": true, "least_direct_gap_eV": 4.41, "density_g_per_cm3": 3.42, "volume_Å3_per_atom": 21.93, "magnetic_order": "none", "dimensions_of_bonding": 3, "is_polar": false, "nearest_neighbours_Å": {"Li–Cl": 2.37, "Cd–Cl": 2.6}, "neighbours": {"Li": "6 Cl (4 at 2.37 to 2.49 and 2 at 3.14 Å) [LiCl₆ octahedron, uneven bonds, angles 76 to 108°]", "Cd": "6 Cl (1 at 2.60, 3 at 2.64 and 2 at 2.65 Å) [CdCl₆ octahedron, angles 86 to 94°]", "Cl1": "3 Li (2 at 2.37 and 1 at 2.49 Å) and 1 Cd at 2.60 Å", "Cl2": "3 Li (1 at 2.42 and 2 at 3.14 Å) and 2 Cd at 2.65 Å", "Cl3": "3 Cd at 2.64 Å"}, "shortest_distances_of_other_pairs_Å": {"Li–Li": 3.32, "Li–Cd": 3.57, "Cd–Cd": 3.84}, "lowest_mixture_of_other_formulas": [{"formula": "CdCl2", "space_group": "R-3m", "share_of_atoms": 0.6, "formation_energy_eV_per_atom": -1.429, "structure_is_from": "the Materials Project"}, {"formula": "LiCl", "space_group": "Fm-3m", "share_of_atoms": 0.4, "formation_energy_eV_per_atom": -2.126, "structure_is_from": "the Materials Project"}], "energy_above_that_mixture_meV_per_atom": 19}, "structure": {"cell": {"a": 6.249, "b": 3.852, "c": 9.212, "beta": 98.45}, "sites": [["Li", "2e", 0.1885, 0.25, 0.4444], ["Cd", "2e", 0.3653, 0.25, 0.8308], ["Cl", "2e", -0.0063, 0.25, 0.6617], ["Cl", "2e", 0.5227, 0.25, 0.3409], ["Cl", "2e", 0.7447, 0.25, -0.0007]], "relaxed_in": "r²SCAN+rVV10", "before_relaxation": {"source": "a calculated one from the Alexandria database", "space_group": "P2_1/m", "cell": {"a": 6.759, "b": 3.942, "c": 9.429, "beta": 94.14}, "sites": [["Li", "2e", 0.1113, 0.25, 0.392], ["Cd", "2e", 0.4136, 0.25, 0.8255], ["Cl", "2e", 0.0799, 0.25, 0.6514], ["Cl", "2e", 0.4406, 0.25, 0.3237], ["Cl", "2e", 0.7291, 0.25, 0.0187]]}}, "notes_on_the_results": {"notes": ["The crystal's relaxation moved far from the starting structure.", "Through its 6 Cl, Li shares a face with 1 Cd, edges with 6 Li, and corners with 6 Cd. Through its 6 Cl, Cd shares a face with 1 Li, edges with 4 Cd, and corners with 6 Li.", "Another structure of this formula, one from Alexandria in space group P2_1/m too, lies 1 meV per atom above the crystal, which counts as a tie, and its volume is about 4% larger.", "No moments survive from a start with parallel spins.", "The band gap is direct, at Γ."], "on_the_method": {"known_error": "On compounds with a large volume per atom in our tests, it missed measured formation enthalpies by 0.06 eV per atom and volumes by 1.7% on average. Its competing phases and elements may have used any of our builds. Put on one zero, their energies agreed within 0.13 meV per atom in nine of ten, but about one magnetic run in fifty ended in another state."}}, "run_times": {"relaxation_and_ground_state": ["The learned potential PET-MAD, first guess at the structure, which DFT may not use (10 atoms): 12 s on 4 vCPUs (AMD EPYC).", "r²SCAN+rVV10 single point, 2 runs (10 atoms): 16 s (36 k-points, spin-polarised) and 20 s (168 k-points) on 4 vCPUs (Intel Xeon).", "r²SCAN+rVV10 relaxation (10 atoms, 36 k-points, 11 steps): 36 s on 4 vCPUs (Intel Xeon).", "r²SCAN+rVV10 relaxation (10 atoms, 48 k-points, 2 steps): 3 s on 16 vCPUs (Intel Xeon).", "r²SCAN+rVV10 single point with band energies (10 atoms, 48 k-points, bands at 108 k-points): 6 s on 16 vCPUs (Intel Xeon).", "r²SCAN+rVV10 single point with band energies (10 atoms, 48 k-points, bands at 23 k-points): 16 s on 4 vCPUs (Intel Xeon).", "Together these used 9.1 vCPU-minutes."]}}